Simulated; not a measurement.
{"formula": "Y2IrSi3", "space_group": "Fmmm", "property": "optical response and colour of a metal", "method": {"name": "r²SCAN", "program": "dft", "known_error": "In our tests on 21 metals, its reflectance near 633 nm missed the measured one by 4 percentage points in the median, but by 19 to 28 in copper, TiN and AuAl₂, and in an earlier test by 38 in VN."}, "notes": ["The spectrum is that of independent particles, without local fields or spin–orbit coupling. The free electrons' damping isn't calculated, but taken as 0.1 eV. The transitions between bands are smeared by 0.1 eV, and their lifetimes, which would smooth peaks and dips, are left out.", "A reflectance is a flat surface's at normal incidence, and the colour is that of its mirror reflection in daylight. They and ε are means over polarisations. The film is free-standing and has that mean ε, and the sunlight is AM1.5G. The sphere is far smaller than the wavelength, and a value for a range is a mean over photon energy.", "The lowest plasmon is taken as the first energy at which ε₁ rises through zero with an ε₂ under 2, or under 5 if that zero is sharp. The strongest peak of energy loss can lie far higher. Over 8 eV ε₁ often grazes zero, so the plasmon can be many eV wide, and another zero could have counted. Its energy hasn't been tested against measurement."], "structure": {"cell": {"a": 8.156, "b": 8.124, "c": 14.045}, "sites": [["Y", "8f", 0.25, 0.25, 0.25], ["Y", "8g", 0.2477, 0, 0], ["Ir", "8i", 0, 0, 0.166], ["Si", "8i", 0, 0, 0.3323], ["Si", "16m", 0, 0.2503, 0.4161]], "relaxed_in": "r²SCAN", "starting_structure": "a calculated one from the Alexandria database"}, "values": {"unscreened_plasma_energy_of_free_electrons_eV": 2.57, "least_unscreened_plasma_energy_over_polarisations_eV": 2.23, "polarisation_of_plasmon_and_onset": "along a", "lowest_plasmon_eV": 16.98, "interband_onset_eV": null, "reflectance_percent": {"450 nm": 47, "550 nm": 45, "633 nm": 45, "650 nm": 45}, "permittivity_at_633_nm": {"ε1": 8.0, "ε2": 17}, "interband_ε2": {"0.5 eV": 34, "0.75 eV": 25, "1 eV": 19, "1.25 eV": 15, "1.5 eV": 16, "2 eV": 16, "3 eV": 16, "5 eV": 8.6}, "colour_CIELAB": {"L*": 73, "a*": 1, "b*": -2, "C*": 2}, "sunlight_absorbed_by_an_opaque_piece_percent": 53, "daylight_through_a_10_nm_film_percent": 27, "width_of_hyperbolic_range_eV": 0.0, "absorption_of_a_small_sphere_in_water_um2_per_um3": {"400 to 700 nm": 11, "700 to 1350 nm": 6.2}, "mean_interband_ε2_from_800_to_2500_nm": 21}, "ground_state": {"method": "r²SCAN", "program": "dft", "energy_above_hull_meV_per_atom": 0, "magnetic_order": "none"}, "notes_on_the_results": {"notes": ["The free electrons' plasma energy is 2.57 eV (2.8 along a, 2.6 along b and 2.2 along c). The plasmon is given for light polarised along a, where the crystal conducts best. That polarisation's ε₁ first rises through zero at 1.28 eV, but with an ε₂ of 8.2 that is too damped to count as a plasmon. The lowest zero that is sharp, or has little loss, is the plasmon at 16.98 eV.", "For light polarised along a, the ε₂ of the transitions between bands is already over 1 at 0.3 eV, the lowest energy that is looked at, so no onset is given. A clear window, in which it stays under 1 just above the plasmon, is looked for only where the plasmon lies under 5 eV.", "At 633 nm, by axis, ε is 8.2 + 9.2i along a, 12 + 18i along b and 3.6 + 24i along c. Depending on the polarisation, it reflects 35% along a, 47% along b and 54% along c, a contrast of 19 points.", "Between 0.5 and 5 eV, a small sphere of it in water absorbs with its most prominent peak at 1.26 eV, where its cross-section for each volume is 7.5 μm² per μm³ and ε is −0.52 + 8.4i for the polarisation that absorbs most. By 5 eV that cross-section has risen further, to 52. The sphere's plasmon needs ε₁ near −3.5 and a small ε₂.", "From 3.88 eV to 6.35 eV, ε₁ is negative for one polarisation and positive for another, and that is the widest of several such stretches. But to count as hyperbolic it has to be larger in size than ε₂ in both, and no such range is 0.05 eV wide. Within that stretch it comes nearest at 4.95 eV, where ε is 2.5 + 7.7i along a, −2.9 + 8.9i along b and −0.99 + 9.0i along c."]}, "run_times": {"this_property": ["r²SCAN single point with independent-particle optics (12 atoms, 243 k-points, 151 bands, k·p interpolation between the k-points): 99 s on 4 vCPUs (AMD EPYC)."]}}